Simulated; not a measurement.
{"formula": "TbAu2Al2", "space_group": "P4/nmm", "property": "orbital make-up of the electronic states", "method": {"name": "r²SCAN, with Löwdin's projections of the states", "program": "our DFT code", "known_error": "In our tests on 61 crystals, our DFT code and VASP agreed within 0.05 eV on a centre and 1 point on a share nine times in ten, but another choice of orbitals often changes a share by 10 to 60% of itself, and typically moves a centre by 0.1 eV, or by 0.3 for an early metal's d and 0.7 for a metal's p."}, "notes": ["Our DFT code projects the states on free atoms' orbitals, made orthogonal by Löwdin's method, and our own script averages over energy, so counts and shares are approximate.", "A shell's centre is the mean energy of the middle 80% of its filled states, over all its element's atoms, and its marks are the means around their 10% and 90% points. Its count includes its share of the bonds, so a formally empty shell has one too.", "Energies are from the Fermi level, and states are counted down to −12 eV, or −17 for Tb 5d and Al 3p. A shell may have gaps between its marks, so its centre is a mean and needn't be a level. Weight in a distant band can pull a mark far out, and the centre too.", "Densities of states are of both spins, and are converged to about 5%, except beside narrow peaks and in dips. Those at the Fermi level are averaged over about 0.1 eV, so beside a steep edge they take in its tail.", "The rest of the states lies in shells that aren't named, such as most elements' outer s, or in no orbital, as between the atoms. Most metals' empty p shells aren't projected on, so their neighbours' counts and shares take in part of that weight.", "The d shell of Tb is wide enough to take in part of the neighbours' states, so its weight in the filled states and at the Fermi level can be too high.", "These states are calculated without spin–orbit coupling, which would split Au 5d.", "The remaining notes are on the crystal's structure and ground state.", "Tb is calculated as trivalent, with its 4f electrons held in the core, so their moment and levels are left out. Its PAW file is pslibrary's, regenerated with an added f projector that was set by agreement with VASP.", "The ground state's values with spin–orbit coupling are our DFT code's without it, plus the changes that VASP finds in r²SCAN, since our DFT code can't add it with our PAW files that hold 4f electrons in the core."], "structure": {"origin_choice": 2, "cell": {"a": 4.314, "c": 10.464}, "sites": [["Tb", "2c", 0.25, 0.25, 0.249], ["Au", "2a", 0.75, 0.25, 0], ["Au", "2c", 0.25, 0.25, 0.6333], ["Al", "2b", 0.75, 0.25, 0.5], ["Al", "2c", 0.25, 0.25, 0.868]], "relaxed_in": "r²SCAN", "starting_structure": "a calculated one from the Materials Project"}, "values": {"filled_shells": {"Tb 5d": {"electrons_per_atom": 2.1, "centre_eV": -2.3, "lower_mark_eV": -6.7, "upper_mark_eV": -0.3}, "Au 5d": {"electrons_per_atom": 9.6, "centre_eV": -5.63, "lower_mark_eV": -6.7, "upper_mark_eV": -4.2}, "Al 3p": {"electrons_per_atom": 2.4, "centre_eV": -3.36, "lower_mark_eV": -7.3, "upper_mark_eV": -0.5}}, "states_at_the_fermi_level_per_eV_per_atom": 0.4, "mean_states_per_eV_per_atom_in_ranges_from_the_fermi_level": {"−1.5 to 0 eV": 0.49, "−0.3 to 0 eV": 0.42, "0 to 0.3 eV": 0.4, "0 to 1.5 eV": 0.32}, "shares_at_the_fermi_level_percent": {"Tb 5d": 41, "Al 3p": 35, "Au 5d": 9, "the rest": 14}, "states_at_the_fermi_level_per_eV_per_atom_of_its_element": {"Tb 5d": 0.83, "Au 5d": 0.091, "Al 3p": 0.36}}, "ground_state": {"method": "r²SCAN", "program": "our DFT code", "energy_above_hull_meV_per_atom": 0, "magnetic_order_without_4f_moments": "none"}, "notes_on_the_results": {"notes": ["Within 1.5 eV of the Fermi level the density of states, per eV and atom and averaged over about 0.1 eV, is highest (0.63) at −0.85 eV. It stays above half of that from −2.28 to +0.58 eV, which reaches beyond those 1.5 eV. Within 1.5 eV of the Fermi level it is lowest (0.26) at +1.45 eV."]}, "run_times": {"this_property": ["Our DFT code, r²SCAN single point with density of states (10 atoms, 256 k-points, 1,575-point k-mesh for the density of states): 11 s on 16 vCPUs (AMD EPYC)."]}}